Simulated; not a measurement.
{"formula": "MgCdSe2", "space_group": "Cm", "property": "lattice thermal conductivity", "of": {"temperature_K": 300}, "method": {"name": "the phonons' Boltzmann equation with three-phonon, four-phonon and isotope scattering, and wave-like tunnelling between branches, on forces from r²SCAN+rVV10", "program": "The DFT code, phono3py 4.13 and FourPhonon 1.3, with our own scripts for the force constants", "known_error": "In our test of r²SCAN near 300 K on 44 crystals that are bonded in three dimensions, it lay typically 13% above single crystals' measured values and 50% above polycrystals', and one in ten was off by a factor of 2."}, "notes": ["Mg and Cd are ordered here on sites with like surroundings, over which a real sample may mix them at random. The conductivity is the ordered model's. Scattering by disorder is left out, so the disordered alloy's may be several times lower, above all where it mixes unlike masses.", "The conductivity is a mean over directions, for the perfect lattice as it is at 0 K, whether or not that survives to this temperature.", "The force constants were fitted to the forces in 178 randomly displaced supercells, with Born charges found by perturbation theory with r²SCAN.", "The strongest bonds set the cubic forces' share, which says little of a loosely held atom.", "The carriers' medians are weighted by the heat that each mode carries, and that of the free path needn't be the product of the other two. These medians follow whichever modes still carry the heat, so more scattering can raise them.", "Branches are counted from the lowest at each wavevector.", "The phonons' mesh has 1,350 wavevectors, and a listed mode's share of the heat is that of all its equivalent wavevectors together. The modes nearest Γ also stand for the longer waves that the mesh misses, so their shares, and those of the lowest frequencies, depend on the mesh. The four-phonon rates are sampled at random, so the lifetime and share of a mode that is scattered mostly that way can be far off.", "Tunnelling between branches is in the conductivity, and is left out of the shares of the heat and of the medians.", "An element's sites are numbered in the order in which the structure lists them.", "Wavevectors q are in the reciprocal axes of the conventional cell.", "The remaining notes are on the crystal's structure and ground state.", "The gap in r²SCAN+rVV10 is typically 20 to 30% too narrow, by our tests."], "structure": {"cell": {"a": 14.108, "b": 4.259, "c": 7.348, "beta": 100.14}, "sites": [["Mg", "2a", 0, 0, 0], ["Mg", "2a", 0.2521, 0, 0.752], ["Cd", "2a", 0.5024, 0, 0.5028], ["Cd", "2a", 0.7501, 0, 0.2446], ["Se", "2a", 0.068, 0, 0.6984], ["Se", "2a", 0.312, 0, 0.4428], ["Se", "2a", 0.5593, 0, 0.1789], ["Se", "2a", 0.8154, 0, 0.9283]], "relaxed_in": "r²SCAN+rVV10", "starting_structure": "a calculated one from the Alexandria database"}, "values": {"conductivity_W_per_m_K": 5.0, "conductivity_by_axis_W_per_m_K": {"a": 4.3, "b": 5.7, "c": 5.0}, "isotopically_pure_conductivity_W_per_m_K": 5.1, "conductivity_in_100_nm_grains_W_per_m_K": 2.6, "conductivity_by_axis_within_one_100_nm_grain_W_per_m_K": {"a": 2.1, "b": 3.4, "c": 2.4}, "frequency_below_which_heat_is_carried_in_100_nm_grains_cm-1": {"50%": 42, "90%": 105}, "percent_of_heat_by_the_lowest_three_branches_in_100_nm_grains": 53, "lattice_thermal_diffusivity_mm2_per_s": 3.5, "isochoric_heat_capacity_MJ_per_m3_K": 1.43, "heat_carriers": {"median_free_path_nm": 94, "median_speed_km_per_s": 1.9, "median_lifetime_ps": 47, "percent_of_heat_capacity_that_carries_half_the_heat": 0.85}, "frequency_below_which_heat_is_carried_cm-1": {"50%": 29, "90%": 81}, "percent_of_heat_by_frequency_cm-1": {"0 to 20": 23, "20 to 40": 45, "40 to 60": 13, "60 to 80": 8, "80 to 100": 4, "100 to 120": 3, "over 120": 4}, "percent_of_heat_by_branch": {"1": 25, "2": 30, "3": 17, "4": 5, "5": 4, "6": 4, "7 to 24": 16}, "modes_that_carry_the_most_heat": [{"branch": 3, "at": "q = (0, 0, 1/9)", "equivalent_wavevectors": 2, "frequency_cm-1": 21, "speed_km_per_s": 4.1, "lifetime_ps": 150, "percent_of_heat": 2.7}, {"branch": 3, "at": "q = (0, 1/15, 0)", "equivalent_wavevectors": 2, "frequency_cm-1": 21, "speed_km_per_s": 3.8, "lifetime_ps": 150, "percent_of_heat": 2.5}, {"branch": 3, "at": "q = (1/5, 0, 0)", "equivalent_wavevectors": 2, "frequency_cm-1": 22, "speed_km_per_s": 4.4, "lifetime_ps": 130, "percent_of_heat": 2.4}, {"branch": 2, "at": "q = (0, 1/15, 1/9)", "equivalent_wavevectors": 4, "frequency_cm-1": 16, "speed_km_per_s": 2.8, "lifetime_ps": 140, "percent_of_heat": 1.9}, {"branch": 2, "at": "q = (0, 0, 1/9)", "equivalent_wavevectors": 2, "frequency_cm-1": 11, "speed_km_per_s": 2.1, "lifetime_ps": 360, "percent_of_heat": 1.8}, {"branch": 3, "at": "q = (1/5, 1/15, 0)", "equivalent_wavevectors": 4, "frequency_cm-1": 28, "speed_km_per_s": 3.7, "lifetime_ps": 63, "percent_of_heat": 1.6}, {"branch": 3, "at": "q = (1/5, 0, −1/9)", "equivalent_wavevectors": 2, "frequency_cm-1": 27, "speed_km_per_s": 4.2, "lifetime_ps": 89, "percent_of_heat": 1.6}, {"branch": 2, "at": "q = (0, 1/15, 0)", "equivalent_wavevectors": 2, "frequency_cm-1": 13, "speed_km_per_s": 2.5, "lifetime_ps": 210, "percent_of_heat": 1.5}], "heat_capacity_weighted_anharmonic_linewidth_percent_of_frequency": 1.3, "cubic_forces_at_classical_thermal_displacements_percent_of_harmonic": 23, "four_phonon_percent_of_heat_carrying_phonons_scattering": 19, "tunnelling_percent_of_conductivity": 2}, "ground_state": {"method": "r²SCAN+rVV10", "program": "dft", "energy_above_hull_meV_per_atom": 13, "magnetic_order": "none"}, "notes_on_the_results": {"notes": ["The conductivity would be 27% higher without four-phonon scattering, and 2% lower in the relaxation-time approximation.", "Our own correction for the longest sound waves, which phono3py's mesh samples poorly, gives 12% of the conductivity.", "The grains' walls are taken to scatter every phonon. The conductivity in grains includes 0.08 W/(m K) of tunnelling, which was calculated again with the walls' scattering added to the modes' widths. The values by axis within one grain include tunnelling.", "By the fitted force constants, the lowest optical mode at Γ is 36 cm⁻¹, moving the atoms mostly along b, with 63% of its kinetic energy on Cd (33% on Cd2 and 31% on Cd1) and 35% on Se (16% on Se2 and 15% on Se1); and the lowest mode of the waves that double the cell, at the zone-boundary point q = (1, 0, 0), is 30 cm⁻¹, moving the atoms mostly along b, with 60% of its kinetic energy on Cd (37% on Cd2 and 23% on Cd1) and 39% on Se (21% on Se2 and 13% on Se1). Under 40 cm⁻¹ the fit can be off by tens of cm⁻¹, and can hide a weak instability. A mode can be low because its atoms are heavy, so these shares needn't show which atom is held most loosely.", "A separate calculation of its harmonic spectrum, by frozen waves, found no imaginary mode at its own wavevectors."]}, "run_times": {"this_property": ["Drawing of randomly displaced supercells: 2 s on 4 vCPUs (AMD EPYC).", "r²SCAN+rVV10 single point, 158 runs: from 7 s (24 atoms, 12 k-points) to 21 s (40 atoms, 12 k-points) on 16 vCPUs (AMD EPYC), summing to 35 min.", "r²SCAN+rVV10 single point, 24 runs (24 atoms): from 15 s to 20 s (both of those: 2×2×2 k-mesh) on 4 vCPUs (AMD EPYC), summing to 7.2 min.", "r²SCAN DFPT permittivity and Born charges with their ground state (8 atoms, 80 k-points, 360-point k-mesh for the density and further k-points of its own for the field's response): 80 s on 16 vCPUs (AMD EPYC).", "phono3py and FourPhonon, phonon Boltzmann transport with three-phonon scattering and randomly sampled four-phonon processes, after a fit of force constants to given forces (8 atoms, 1,350 three-phonon q-points): 5.7 min on 16 vCPUs (AMD EPYC).", "Together these used 12 vCPU-hours."]}}